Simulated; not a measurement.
{"formula": "HoRuB2", "space_group": "Pnma", "property": "optical response and colour of a metal", "method": {"name": "r²SCAN", "program": "our DFT code", "known_error": "In our tests on 21 metals, its reflectance near 633 nm missed the measured one by 4 percentage points in the median, but by 19 to 28 in copper, TiN and AuAl₂, and in an earlier test by 38 in VN."}, "notes": ["The spectrum is that of independent particles, without local fields or spin–orbit coupling. The free electrons' damping isn't calculated, but taken as 0.1 eV. The transitions between bands are smeared by 0.1 eV, and their lifetimes, which would smooth peaks and dips, are left out.", "A reflectance is a flat surface's at normal incidence, and the colour is that of its mirror reflection in daylight. They and ε are means over polarisations. The film is free-standing and has that mean ε, and the sunlight is AM1.5G. The sphere is far smaller than the wavelength, and a value for a range is a mean over photon energy. The dip is the lowest clear local minimum from 390 to 750 nm, and its place is only rough.", "The 4f electrons of Ho are held in the core, so every transition from or to them is missing.", "The lowest plasmon is taken as the first energy at which ε₁ rises through zero with an ε₂ under 2, or under 5 if that zero is sharp. The strongest peak of energy loss can lie far higher. Over 8 eV ε₁ often grazes zero, so the plasmon can be many eV wide, and another zero could have counted. Its energy hasn't been tested against measurement.", "The remaining notes are on the crystal's structure and ground state.", "Ho is calculated as trivalent, with its 4f electrons held in the core, so their moment and levels are left out. Its PAW file is pslibrary's, regenerated with an added f projector that was set by agreement with VASP."], "values": {"unscreened_plasma_energy_of_free_electrons_eV": 2.29, "least_unscreened_plasma_energy_over_polarisations_eV": 2.2, "polarisation_of_plasmon_and_onset": "none, as they are those of the mean ε", "lowest_plasmon_eV": 19.44, "interband_onset_eV": null, "reflectance_percent": {"450 nm": 42, "550 nm": 52, "633 nm": 51, "650 nm": 51}, "permittivity_at_633_nm": {"ε1": 8.4, "ε2": 23}, "dip_in_reflectance": {"wavelength_nm": 440, "reflectance_percent": 42}, "interband_ε2": {"0.5 eV": 43, "0.75 eV": 22, "1 eV": 18, "1.25 eV": 19, "1.5 eV": 24, "2 eV": 23, "3 eV": 14, "5 eV": 10}, "colour_CIELAB": {"L*": 77, "a*": -2, "b*": 9, "C*": 9}, "sunlight_absorbed_by_an_opaque_piece_percent": 50, "daylight_through_a_10_nm_film_percent": 24, "width_of_hyperbolic_range_eV": 0.0, "absorption_of_a_small_sphere_in_water_um2_per_um3": {"400 to 700 nm": 13, "700 to 1350 nm": 4.5}, "mean_interband_ε2_from_800_to_2500_nm": 23}, "structure": {"cell": {"a": 5.859, "b": 5.283, "c": 6.326}, "sites": [["Ho", "4c", 0.0098, 0.25, 0.1639], ["Ru", "4c", 0.182, 0.25, 0.6819], ["B", "8d", 0.1319, 0.584, 0.4612]], "relaxed_in": "r²SCAN", "starting_structure": "a calculated one from the Materials Project"}, "ground_state": {"method": "r²SCAN", "program": "our DFT code", "energy_above_hull_meV_per_atom": 0, "magnetic_order_without_4f_moments": "none"}, "notes_on_the_results": {"notes": ["The free electrons' plasma energy is 2.29 eV (2.3 along a, 2.4 along b and 2.2 along c). The mean ε₁ first rises through zero at 0.78 eV, but with an ε₂ of 22 that is too damped to count as a plasmon. The lowest zero that is sharp, or has little loss, is the plasmon at 19.44 eV.", "Up to 8 eV, the mean ε₂ of the transitions between bands has a local peak of 24 at 1.5 eV. It is already over 1 at 0.3 eV, the lowest energy that is looked at, so no onset is given. A clear window, in which it stays under 1 just above the plasmon, is looked for only where the plasmon lies under 5 eV.", "At 633 nm, depending on the polarisation, it reflects 48% along a, 54% along b and 52% along c, a contrast of 6 points.", "The absorption of a small sphere of it in water has no strong, clear peak between 0.5 and 5 eV, but rises to 45 μm² per μm³ by 5 eV. The sphere's plasmon needs ε₁ near −3.5 and a small ε₂.", "From 6.13 eV to 7.73 eV, ε₁ is negative for one polarisation and positive for another, and that is the widest of several such stretches. But to count as hyperbolic it has to be larger in size than ε₂ in both, and no such range is 0.05 eV wide. Within that stretch it comes nearest at 6.64 eV, where ε is −1.1 + 6.8i along a, 0.79 + 7.0i along b and −0.30 + 8.1i along c."]}, "run_times": {"this_property": ["Our DFT code, r²SCAN single point with independent-particle optics (16 atoms, 300 k-points, 103 empty bands): 47 min on 4 vCPUs (AMD EPYC)."]}}